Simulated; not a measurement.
{"formula": "SrCaRh2N2", "space_group": "P-4m2", "property": "optical response and colour of a metal", "method": {"name": "r²SCAN", "program": "dft", "known_error": "In our tests on 21 metals, its reflectance near 633 nm missed the measured one by 4 percentage points in the median, but by 19 to 28 in copper, TiN and AuAl₂, and in an earlier test by 38 in VN."}, "notes": ["The spectrum is that of independent particles, without local fields or spin–orbit coupling. The free electrons' damping isn't calculated, but taken as 0.1 eV. The transitions between bands are smeared by 0.1 eV, and their lifetimes, which would smooth peaks and dips, are left out.", "The lowest plasmon is taken as the first energy at which ε₁ rises through zero with an ε₂ under 2, or under 5 if that zero is sharp. The strongest peak of energy loss can lie far higher. Over 8 eV ε₁ often grazes zero, so the plasmon can be many eV wide, and another zero could have counted. Its energy hasn't been tested against measurement."], "values": {"unscreened_plasma_energy_of_free_electrons_eV": 5.17, "least_unscreened_plasma_energy_over_polarisations_eV": 2.26, "polarisation_of_plasmon_and_onset": "across c", "lowest_plasmon_eV": 10.78, "interband_onset_eV": null, "reflectance_percent": {"450 nm": 45, "550 nm": 40, "633 nm": 49, "650 nm": 50}, "permittivity_at_633_nm": {"ε1": -3.2, "ε2": 4.9}, "dip_in_reflectance": {"wavelength_nm": 530, "reflectance_percent": 40}, "interband_ε2": {"0.5 eV": 37, "0.75 eV": 25, "1 eV": 13, "1.25 eV": 9.0, "1.5 eV": 6.9, "2 eV": 4.3, "3 eV": 8.9, "5 eV": 3.3}, "plasmonic_quality_−ε1/ε2_at_633_nm": 0.65, "colour_CIELAB": {"L*": 72, "a*": 8, "b*": -2, "C*": 8}, "sunlight_absorbed_by_an_opaque_piece_percent": 42, "daylight_through_a_10_nm_film_percent": 52, "width_of_hyperbolic_range_eV": 0.33, "absorption_of_a_small_sphere_in_water_um2_per_um3": {"400 to 700 nm": 27, "700 to 1350 nm": 8.1}, "mean_interband_ε2_from_800_to_2500_nm": 17}, "structure": {"cell": {"a": 3.749, "c": 7.366}, "sites": [["Sr", "1a", 0, 0, 0], ["Ca", "1d", 0, 0, 0.5], ["Rh", "2f", 0.5, 0.5, 0.2711], ["N", "2g", 0, 0.5, 0.2678]], "relaxed_in": "r²SCAN", "starting_structure": "a calculated one from the Open Quantum Materials Database"}, "ground_state": {"method": "r²SCAN", "program": "dft", "energy_above_hull_meV_per_atom": 0, "magnetic_order": "none"}, "notes_on_the_results": {"notes": ["A reflectance is a flat surface's at normal incidence, and the colour is that of its mirror reflection in daylight. They and ε are means over polarisations. The film is free-standing, and the sunlight is AM1.5G. The sphere is far smaller than the wavelength, and a value for a range is a mean over photon energy. The dip is the lowest clear local minimum from 390 to 750 nm, and its place is only rough.", "The crystal is so anisotropic that the film is calculated from the whole tensor of ε, and not from its mean. The film's value is the daylight that passes through flat grains which are much wider than the wavelength, averaged over all their orientations, for unpolarised light that falls face on. A single crystal 10 nm thick would pass 43 to 61%, depending on its orientation. A film whose grains are far smaller than its thickness would pass 52%, by Bruggeman's effective medium. We haven't tested either model of the grains against a measured film, and grains of a size between them can give a value outside both.", "The free electrons' plasma energy is 5.17 eV (6.1 across c and 2.3 along c). The plasmon is given for light polarised across c, where the crystal conducts best. That polarisation's ε₁ first rises through zero at 4.01 eV, but with an ε₂ of 2.9 that is too damped to count as a plasmon. With such a loss a zero counts only if its width is under a fifth of its energy, and this one's width is 1.57 eV. The lowest zero that is sharp, or has little loss, is the plasmon at 10.78 eV.", "Up to 8 eV, the mean ε₂ of the transitions between bands has a local peak of 10 at 2.9 eV. For light polarised across c, the ε₂ of the transitions between bands is already over 1 at 0.3 eV, the lowest energy that is looked at, so no onset is given. A clear window, in which it stays under 1 just above the plasmon, is looked for only where the plasmon lies under 5 eV.", "At 633 nm, by axis, ε is −7.3 + 6.4i across c and 4.9 + 1.8i along c. Depending on the polarisation, it reflects 66% across c and 16% along c, a contrast of 50 points.", "Between 0.5 and 5 eV, a small sphere of it in water absorbs with its most prominent peak at 3.68 eV, where its cross-section for each volume is 74 μm² per μm³ and ε is −1.3 + 3.2i for the polarisation that absorbs most. The sphere's plasmon needs ε₁ near −3.5 and a small ε₂.", "From 1.73 eV to 2.06 eV the crystal is hyperbolic: ε₁ is negative for one polarisation and positive for another, and in both larger in size than ε₂. The loss matters least at 1.80 eV, where ε is −9.5 + 6.3i across c and 3.4 + 2.2i along c. Its lower end is set by the positive ε₁, and just beyond it ε is 2.6 + 2.7i along c. Its upper end is set by the negative ε₁, and just beyond it ε is −5.7 + 5.8i across c."]}, "run_times": {"this_property": ["r²SCAN single point with independent-particle optics (6 atoms, 512 k-points, 52 empty bands, k·p interpolation between the k-points): 27 min on 4 vCPUs (AMD EPYC)."]}}